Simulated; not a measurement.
{"formula": "Ca2Sn2As3", "space_group": "C2/m", "property": "plasma frequency and Fermi velocity", "method": {"name": "r²SCAN+rVV10", "program": "The DFT code and BoltzTraP2 26.3.1", "known_error": "In our tests on 28 metals, its plasma frequencies missed the measured ones by 13% in the median and were mostly too high, most of all in the magnets Fe and FeSn, at 1.7 and 2.6 times the measured."}, "notes": ["BoltzTraP2 interpolated the bands from 338 irreducible k-points. The sums over the Fermi surface are at 300 K, without spin–orbit coupling. The plasma frequency is Drude's, unscreened. All electrons are taken to have one mean free path λ, which isn't calculated. Correlations that make electrons heavier are left out."], "values": {"plasma_frequency_eV": 2.81, "rms_fermi_velocity_1e5_m_per_s": 6.51, "resistivity_times_mean_free_path_1e-16_ohm_m2": 41.6, "lowest_plasma_frequency_eV": 1.59, "highest_plasma_frequency_eV": 3.79, "resistivity_times_mean_free_path_along_best_axis_1e-16_ohm_m2": 24.8, "resistivity_times_mean_free_path_along_worst_axis_1e-16_ohm_m2": 119}, "structure": {"cell": {"a": 14.919, "b": 4.116, "c": 6.564, "beta": 109.57}, "sites": [["Ca", "4i", 0.3498, 0, 0.8339], ["Sn", "4i", 0.0821, 0, 0.687], ["As", "2a", 0, 0, 0], ["As", "4i", 0.3097, 0, 0.3366]], "relaxed_in": "r²SCAN+rVV10", "starting_structure": "a calculated one from the Alexandria database"}, "ground_state": {"method": "r²SCAN+rVV10", "program": "dft", "energy_above_hull_meV_per_atom": 87, "magnetic_order": "none"}, "notes_on_the_results": {"notes": ["The plasma frequency is 3.79 eV at 22° from c, 2.61 along b and 1.59 at 15° from [101], with a root mean square of 2.81. On their own k-mesh, these sums have 0.19 states per eV and atom at the Fermi level.", "The resistivity times λ is 24.8 × 10⁻¹⁶ Ω m² at 21° from c, 42.8 along b and 119 at 15° from [101], with a harmonic mean of 41.6."]}, "run_times": {"this_property": ["r²SCAN+rVV10 single point with band energies, 3 runs (7 atoms, 240 k-points): from 7 s (bands at 338 k-points) to 14 s (bands at 320 k-points) on 16 vCPUs (AMD EPYC), summing to 32 s.", "BoltzTraP2, band interpolation and Boltzmann transport, 2 runs (7 atoms, 2 bands): 3 s (121 irreducible k-points) and 4 s (338 irreducible k-points) on 4 vCPUs (AMD EPYC).", "Together these used 9.0 vCPU-minutes."]}}